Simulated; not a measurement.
{"formula": "La2IrPt3As4", "space_group": "P-4m2", "property": "plasma frequency and Fermi velocity", "method": {"name": "r²SCAN", "program": "The DFT code and BoltzTraP2 26.3.1", "known_error": "In our tests on 28 metals, its plasma frequencies missed the measured ones by 13% in the median and were mostly too high, most of all in the magnets Fe and FeSn, at 1.7 and 2.6 times the measured."}, "notes": ["BoltzTraP2 interpolated the bands from 1680 irreducible k-points. The sums over the Fermi surface are at 300 K, without spin–orbit coupling. The plasma frequency is Drude's, unscreened. All electrons are taken to have one mean free path λ, which isn't calculated. Correlations that make electrons heavier are left out.", "These are the figures of the magnetic order that is given, and can change much with that order."], "caution": "The crystal's structure or ground state is in some doubt; see the notes after the results.", "structure": {"cell": {"a": 4.447, "c": 9.885}, "sites": [["La", "2g", 0, 0.5, 0.2485], ["Ir", "1a", 0, 0, 0], ["Pt", "1b", 0.5, 0.5, 0], ["Pt", "2g", 0, 0.5, 0.619], ["As", "1c", 0.5, 0.5, 0.5], ["As", "1d", 0, 0, 0.5], ["As", "2g", 0, 0.5, 0.8707]], "relaxed_in": "r²SCAN", "starting_structure": "a calculated one from the Alexandria database"}, "values": {"plasma_frequency_eV": 3.31, "rms_fermi_velocity_1e5_m_per_s": 5.24, "resistivity_times_mean_free_path_1e-16_ohm_m2": 25.5, "lowest_plasma_frequency_eV": 2.54, "highest_plasma_frequency_eV": 3.63, "resistivity_times_mean_free_path_along_best_axis_1e-16_ohm_m2": 20.3, "resistivity_times_mean_free_path_along_worst_axis_1e-16_ohm_m2": 51.9, "spin_polarisation_of_current_percent": 23}, "ground_state": {"method": "r²SCAN", "program": "dft", "energy_above_hull_meV_per_atom": 135, "magnetic_order": "ferromagnetic", "kind_of_order_is_decided_in_this_method": false}, "notes_on_the_results": {"notes": ["The plasma frequency is 3.63 eV in the ab plane and 2.54 along c, with a root mean square of 3.31.", "The resistivity times λ is 20.3 × 10⁻¹⁶ Ω m² in the ab plane and 51.9 along c, with a harmonic mean of 25.5.", "The mean plasma frequency is 2.60 eV for the majority spin and 2.05 eV for the minority spin, which add in squares. In these sums the two spins have 0.15 and 0.15 states per eV and atom, with root-mean-square velocities of 5.82 and 4.58 × 10⁵ m/s. With one relaxation time, the current's spin polarisation is 23%, in favour of the majority spin.", "The remaining notes are on the crystal's structure and ground state.", "The magnetic order is undecided, since the lowest states are too close to rank with confidence. DFT often gives a metal weak moments that the real one lacks, so this one's may not be real."]}, "run_times": {"this_property": ["r²SCAN single point with band energies, 11 runs (10 atoms, 512 k-points, spin-polarised): from 18 s (bands at 50 k-points) to 3.2 min (bands at 660 k-points) on 16 vCPUs, summing to 13 min.", "BoltzTraP2, band interpolation and Boltzmann transport, 5 runs (10 atoms, 12 bands): from 6 s (50 irreducible k-points) to 24 s (1,680 irreducible k-points) on 4 vCPUs (AMD EPYC), summing to 54 s.", "Together these used 3.5 vCPU-hours."]}}